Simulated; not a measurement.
{"formula": "Y2C3", "space_group": "I-43d", "property": "surface energy and work function", "of": {"face": "(1 0 0)", "termination": "half a plane of C, with Y2C at 0.40 Å beneath it as cut"}, "method": {"name": "r²SCAN on a slab", "program": "dft", "known_error": "In our r²SCAN tests, work functions were 0.2 eV too low on average and up to 0.7 (37 faces of 16 crystals), and five elements' mean surface energies within 21% of measurement; compounds' are untested."}, "notes": ["The surface stress is rough: in our test on one face of a metal, it went from 0.8 to 1.9 N/m with the mesh and the thickness.", "The cut leaves half of one plane on each side, and a face that ends in a whole plane can have very different values.", "The cut breaks 35.3 Y–C (2.51 to 2.82 Å) and 11.8 Y–Y (3.40 to 3.57 Å) bonds per nm², for the two new faces together.", "The slab is bare and stoichiometric. A learned potential (PET-OMat) chose its cut and starting positions, from which r²SCAN relaxed it, with its middle held. A reconstruction may have been missed, and no other thickness was tried."], "values": {"surface_energy_J_per_m2": 1.31, "work_function_eV": 2.86, "tensile_surface_stress_averaged_over_directions_N_per_m": -0.5, "outer_atoms_move_out_from_slab_middle_A": {"C": {"least": -0.18, "greatest": 0.19}}}, "structure": {"cell": {"a": 8.243}, "sites": [["Y", "16c", 0.0501, 0.0501, 0.0501], ["C", "24d", 0.2944, 0, 0.25]], "relaxed_in": "r²SCAN", "starting_structure": "a calculated one from the Materials Project", "slab": {"atoms": 60, "thickness_A": 12.4, "surface_cell": {"a": 8.24, "b": 8.24, "gamma": 90.0}}}, "ground_state": {"method": "r²SCAN", "program": "dft", "energy_above_hull_meV_per_atom": 70, "magnetic_order": "none"}, "notes_on_the_results": {"notes": ["Another cut of this face gives 1.34 J/m², as the mean of its two sides."]}, "run_times": {"this_property": ["The learned potential PET-OMat, screening and relaxations of candidate slabs, 4 runs: from 1.9 min (at most 112 atoms, 1 face) to 8.1 min (at most 112 atoms, 6 faces) on 16 vCPUs, summing to 19 min.", "r²SCAN relaxation in a fixed cell, 6 runs (cell with vacuum): from 10 min (40 atoms, 36 k-points, 8 steps) to 65 min (80 atoms, 24 k-points, 15 steps) on 16 vCPUs, summing to 2.6 h.", "r²SCAN single point, 10 runs: from 38 s (20 atoms, 768 k-points) to 12 min (80 atoms, 32 k-points, cell with vacuum) on 16 vCPUs, summing to 39 min.", "Together these used 57 vCPU-hours.", "These runs were for 6 cuts of its faces together."]}}